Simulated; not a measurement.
{"formula": "K3MnCl6", "space_group": "P2_1/c", "property": "refractive index and optical absorption", "method": {"name": "r²SCAN+U+rVV10 by independent particles, moved to HSE06's gap, without excitons, local fields, phonons or spin–orbit coupling", "program": "dft", "known_error": "We have no test on magnets, and in our tests on 54 other crystals with direct gaps over 1.2 eV, it missed the refractive index measured below the gap by 3% on average."}, "notes": ["The onsets share the error of HSE06's gap. In our tests on 44 magnetic insulators of 3d metals, HSE06 missed the measured gap, mostly an edge of absorption, by 0.7 eV on average, and was usually too wide.", "Coordinates of k are in the reciprocal axes of the conventional cell.", "The remaining notes are on the crystal's structure and ground state.", "In our tests on five chlorides and bromides, the gap in r²SCAN with a U was up to 1.5 eV too narrow.", "r²SCAN+U+rVV10 can choose the wrong magnetic order, or give one to a crystal that really has none."], "caution": "Some of these results are doubtful; see the notes after them.", "values": {"refractive_index_at_long_wavelengths": 1.72, "electronic_permittivity": 2.96, "refractive_index_at_589_nm": 1.78, "refractive_index_at_589_nm_by_polarisation": {"along b": 1.7, "at 47° from a": 1.8, "at 13° from c": 1.85}, "birefringence_at_long_wavelengths": 0.093, "birefringence_at_589_nm": 0.143, "abbe_number": null, "onset_of_direct_absorption_at_1_per_μm_eV": 1.92, "onset_above_band_gap_eV": 0.11, "onset_of_direct_absorption_at_10_per_μm_eV": 3.27, "direct_absorption_at_589_nm_per_μm": 0, "efficiency_of_an_ideal_solar_cell_0.5_μm_thick_by_direct_absorption_percent": 11.3}, "structure": {"cell": {"a": 6.978, "b": 7.792, "c": 12.128, "beta": 123.69}, "sites": [["K", "2a", 0, 0, 0], ["K", "4e", 0.2171, 0.0861, 0.7527], ["Mn", "2d", 0.5, 0, 0.5], ["Cl", "4e", 0.1779, 0.1562, 0.4565], ["Cl", "4e", 0.2696, 0.7173, 0.4321], ["Cl", "4e", 0.3959, 0.0402, 0.2844]], "relaxed_in": "r²SCAN+U+rVV10 (U = 1.7 eV on Mn)", "starting_structure": "a calculated one from the Alexandria database"}, "ground_state": {"method": "r²SCAN+U+rVV10", "program": "dft", "energy_above_hull_meV_per_atom": 31, "magnetic_order": "ferromagnetic", "kind_of_order_is_decided_in_this_method": false}, "notes_on_the_results": {"notes": ["Every transition is moved up by 1.12 eV, which makes the least direct gap 1.86 eV, as in HSE06. The band gap in HSE06 is 1.81 eV, and without phonons nothing is absorbed between the two.", "The transition across r²SCAN+U+rVV10's least direct gap, at a point near k = (0.23, 0.17, −0.19), is forbidden or nearly so: its Kane energy 2|p|²/m is under 0.01 eV. The first transition at that point whose mean Kane energy is 1 eV or more lies 2.89 eV higher.", "Some polarisation reaches 1 per μm at 1.89 eV, but from 2.00 to 2.47 eV none does, and only at 2.53 eV do they all. The first polarisation lies along b and the last along b, 0° apart. In between, the strongest absorption falls back to 0.00 per μm, at 2.16 eV.", "Up to 9 eV, the mean ε₂, smoothed by 0.1 eV, has 6 peaks, of which the lowest in energy and the most prominent are 0.75 at 2.8 eV, 4.0 at 4.8 eV, 2.1 at 6.3 eV and 1.9 at 7.8 eV.", "The mean index rises by 0.1165 from 656 to 486 nm, for an Abbe number of 6.7, which doesn't count, since the crystal absorbs at or near those wavelengths.", "Sunlight (AM1.5G) offers 19.3 mA/cm² above the band gap of 1.81 eV, of which a film 500 nm thick on a mirror, with no reflection at its front, absorbs 8.3. With only the radiative loss of a perfect absorber with that gap, a film's efficiency would be 11.3%. That is as uncertain as the absorption near the edge.", "The shift exceeds the gap that it corrects, so the strength of the absorption near the edge is uncertain. Where that absorption is strong, the index is uncertain too, even at long wavelengths. In a magnet one shift for all transitions is crude, and those within an ion's own shell, which colour many such crystals, are missing.", "A weaker band lies below the main absorption, and the onset at 1 per μm may be either's.", "The remaining notes are on the crystal's structure and ground state.", "Another structure of this formula, one built by analogy with a form of K₃ScCl₆, in space group P2_1/c too but with its atoms arranged differently, lies 29 meV per atom below the crystal.", "The magnetic order is undecided, since the lowest states are too close to rank with confidence.", "The gap depends on the order: in r²SCAN+U+rVV10 and on the same k-points, another state, with opposed spins and no net moment, has a gap that is 0.08 eV wider."]}, "run_times": {"this_property": ["HSE06 single point with band energies (20 atoms, 18 k-points, bands at 8 k-points, spin-polarised): 49 s on 16 vCPUs (AMD EPYC).", "r²SCAN+U+rVV10 single point with independent-particle optics (20 atoms, 72 k-points, 36-point k-mesh for the optics, 196 bands, k·p interpolation between the k-points, spin-polarised): 39 s on 16 vCPUs (AMD EPYC).", "r²SCAN+U+rVV10 single point with independent-particle optics (20 atoms, 72 k-points, 1 k-point for the optics, 41 empty bands, spin-polarised): 35 s on 16 vCPUs (AMD EPYC).", "Together these used 33 vCPU-minutes."]}}